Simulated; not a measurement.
{"formula": "C10H21NO7", "space_group": "P2_1", "property": "effective masses", "method": {"name": "r²SCAN+rVV10 without spin–orbit coupling or phonons, as the bare bands' conductivity masses, averaged over each edge's carriers at 300 K", "program": "The DFT code and BoltzTraP2 26.3.1"}, "notes": ["A carrier's mass is the harmonic mean over directions.", "The distance to the next band is the least at one k-point, among the states within 0.1 eV of the edge.", "Values are capped at 50 mₑ. A heavier mass is only rough, and the interpolation's noise can make it far too light.", "Coordinates of k are in the reciprocal axes of the conventional cell.", "The remaining notes are on the crystal's structure and ground state.", "In a crystal of molecules, the gap in r²SCAN+rVV10 was typically 35 to 45% narrower than by G₀W₀ in our tests."], "values": {"electron_mass_mₑ": 6.6, "electron_masses_by_direction_mₑ": {"along c": 2.4, "along b": 27, "along a": "over 50"}, "electron_density_of_states_mass_mₑ": 9.7, "effective_density_of_conduction_states_at_300_K_per_cm3": 7.6e+20, "conduction_bottom_at": "near k = (0.14, 0, 0.01)", "distance_to_the_next_conduction_band_eV": 0.0, "hole_mass_mₑ": 6.3, "hole_masses_by_direction_mₑ": {"at 5° from c": 2.4, "at 5° from the normal to the bc plane": 18, "along b": "over 50"}, "hole_density_of_states_mass_mₑ": 7.2, "effective_density_of_valence_states_at_300_K_per_cm3": 4.9e+20, "valence_top_at": "zone-boundary point k = (0, 0, 0.5)", "distance_to_the_next_valence_band_eV": 0.0}, "structure": {"cell": {"a": 4.666, "b": 21.974, "c": 5.985, "beta": 89.92}, "sites": [["C", "2a", -0.0184, 0, 0.3198], ["C", "2a", 0.0997, 0.0541, 0.1902], ["C", "2a", 0.2013, 0.2672, 0.6008], ["C", "2a", 0.1974, 0.361, 0.3616], ["C", "2a", 0.2532, 0.0341, -0.0225], ["C", "2a", 0.3165, 0.148, 0.3409], ["C", "2a", 0.3562, 0.211, 0.6892], ["C", "2a", 0.3867, 0.3136, 0.4779], ["C", "2a", 0.3688, 0.4088, 0.2361], ["C", "2a", 0.5225, 0.1737, 0.5131], ["H", "2a", 0.0364, 0.252, 0.4847], ["H", "2a", 0.074, 0.5855, 0.8514], ["H", "2a", 0.1003, 0.3157, 0.0836], ["H", "2a", 0.0673, 0.3839, 0.4887], ["H", "2a", 0.1251, 0.515, 0.5272], ["H", "2a", 0.1142, 0.8128, 0.2639], ["H", "2a", 0.0998, 0.014, 0.8609], ["H", "2a", 0.1708, 0.4744, 0.7819], ["H", "2a", 0.147, 0.177, 0.9507], ["H", "2a", 0.1556, 0.9687, 0.3635], ["H", "2a", 0.1466, 0.6423, 0.3235], ["H", "2a", 0.2194, 0.442, 0.1662], ["H", "2a", 0.3563, 0.0724, 0.8945], ["H", "2a", 0.2963, 0.866, 0.8859], ["H", "2a", 0.4212, 0.0652, 0.4449], ["H", "2a", 0.3312, 0.7036, 0.5795], ["H", "2a", 0.4125, -0.0006, 0.0171], ["H", "2a", 0.5123, 0.2249, 0.8168], ["H", "2a", 0.519, 0.2912, 0.3514], ["H", "2a", 0.4746, 0.3553, 0.7636], ["H", "2a", 0.4875, 0.9326, 0.6485], ["O", "2a", -0.0007, 0.8316, 0.7845], ["O", "2a", 0.0706, 0.2966, 0.7879], ["O", "2a", 0.1511, 0.1714, 0.7868], ["O", "2a", 0.179, 0.1834, 0.2192], ["O", "2a", 0.3262, 0.6257, 0.3853], ["O", "2a", 0.4218, 0.8435, 0.3722], ["O", "2a", 0.4758, 0.8833, 0.9451], ["N", "2a", 0.2942, 0.0878, 0.3357]], "relaxed_in": "r²SCAN+rVV10", "starting_structure": "a measured one from the Crystallography Open Database"}, "ground_state": {"method": "r²SCAN+rVV10", "program": "dft", "energy_above_hull_meV_per_atom": 155, "magnetic_order": "none"}, "notes_on_the_results": {"notes": ["Electrons, whose edge lies at a point near k = (0.14, 0, 0.01): 2.44 mₑ along c, 27.4 along b and 96 along a, with a harmonic mean of 6.56. Their density-of-states mass, with all bands and valleys, is 9.74 mₑ. At the edge's own wavevector, the next band lies 0.04 eV higher. Among the states within 0.1 eV of the edge, that vertical distance falls to zero.", "Holes, whose edge lies at the zone-boundary point k = (0, 0, 0.5): 2.41 mₑ at 5° from c, 18.1 at 5° from the normal to the bc plane and 410 along b, with a harmonic mean of 6.34. Their density-of-states mass, with all bands and valleys, is 7.24 mₑ. Two bands meet at the edge, to within 5 meV.", "The remaining notes are on the crystal's structure and ground state.", "Its volume ends 7% smaller than in the measured structure from which it began. The calculation leaves out thermal and zero-point expansion."], "on_the_method": {"known_error": "We have no test on crystals of molecules or on bands as narrow as its electrons' and holes', whose masses depend strongly on the functional, and whose real carriers often hop as small polarons."}}, "run_times": {"this_property": ["r²SCAN+rVV10 single point with band energies, 5 runs (78 atoms, 16 k-points): from 21 s (bands at 44 k-points) to 2.8 min (bands at 320 k-points) on 16 vCPUs, summing to 7.0 min.", "BoltzTraP2, band interpolation and Boltzmann transport (78 atoms, 10 bands, 152 irreducible k-points): 3 s on 4 vCPUs (AMD EPYC).", "Together these used 1.9 vCPU-hours."]}}